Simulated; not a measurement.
{"formula": "Eu2O3", "space_group": "C2/m", "property": "electric field gradients and quadrupole couplings", "method": {"name": "r²SCAN", "program": "dft", "known_error": "In our tests on 74 crystals, none a known magnet or with a U, 83 quadrupole couplings lay typically 10% from the measured ones, but small ones can be far off, and in four salts with nearly degenerate d orbitals Fe's Mössbauer splittings were mostly 1.6 to 3 times too large."}, "notes": ["The gradients are for atoms at rest. Vzz is the tensor's principal value of largest size. A coupling is the size of eQVzz/h, for the isotope's tabulated quadrupole moment Q (Stone, IAEA, INDC(NDS)-0833, 2021). A site's number counts its element's sites in the structure's order.", "Spin–orbit coupling is left out, which can move the gradients at and beside Eu. In our tests it moved some heavy elements' by next to nothing, and Bi's in Bi₂Se₃ by over half.", "The gradients are those of the magnetic state, whose order, uneven filling of the orbitals or slight distortion can give a site a gradient or an asymmetry that the structure's symmetry forbids. Where it makes a site's atoms differ, the largest is given. An NQR line leaves out the hyperfine field of that order, which would split it.", "The remaining notes are on the crystal's structure and ground state.", "A real form can lie above another if it is made at high pressure or temperature. DFT can also misrank two forms, as r²SCAN puts rutile above anatase, and hcp Co above bcc.", "r²SCAN puts Eu's filled 4f levels too high, which narrows the gap of a compound of divalent Eu or closes it, and its volume can be 5% too small. It also binds trivalent Eu too weakly, by about 0.6 eV for each Eu atom beyond its usual error, in our test against measurement.", "Beside the open 4f shell of trivalent Ce, Eu or Yb, the gap in r²SCAN usually opens at the 4f levels, and was 4 to 8 times too narrow in our tests on five oxides.", "r²SCAN can choose the wrong magnetic order, or give one to a crystal that really has none."], "caution": "Some of these results are doubtful; see the notes after them.", "values": {"sites": {"Eu1": {"Vzz_1e21_V_per_m2": null}, "Eu2": {"Vzz_1e21_V_per_m2": null}, "Eu3": {"Vzz_1e21_V_per_m2": null}, "O1": {"Vzz_1e21_V_per_m2": 1.64, "asymmetry": 0.17, "Vzz_axis": "at 58° to its shortest bond (to Eu)", "isotope": "17O", "quadrupole_coupling_size_MHz": 1.02, "highest_NQR_line_MHz": 0.304}, "O2": {"Vzz_1e21_V_per_m2": 0.146, "asymmetry": 0.59, "Vzz_axis": "at 83° to its shortest bond (to Eu)", "isotope": "17O", "quadrupole_coupling_size_MHz": 0.09, "highest_NQR_line_MHz": 0.026}, "O3": {"Vzz_1e21_V_per_m2": 2.86, "asymmetry": 0.68, "Vzz_axis": "at 79° to its shortest bond (to Eu)", "isotope": "17O", "quadrupole_coupling_size_MHz": 1.77, "highest_NQR_line_MHz": 0.494}, "O4": {"Vzz_1e21_V_per_m2": -0.79, "asymmetry": 0.81, "Vzz_axis": "towards a neighbouring Eu", "isotope": "17O", "quadrupole_coupling_size_MHz": 0.49, "highest_NQR_line_MHz": 0.134}, "O5": {"Vzz_1e21_V_per_m2": -1.78, "asymmetry": 0.8, "Vzz_axis": "at 21° to its shortest bond (to Eu)", "isotope": "17O", "quadrupole_coupling_size_MHz": 1.1, "highest_NQR_line_MHz": 0.302}}}, "structure": {"cell": {"a": 13.88, "b": 3.648, "c": 8.786, "beta": 99.49}, "sites": [["Eu", "4i", 0.1371, 0, 0.4911], ["Eu", "4i", 0.186, 0, 0.1356], ["Eu", "4i", 0.4656, 0, 0.1902], ["O", "2a", 0, 0, 0], ["O", "4i", 0.0256, 0, 0.6571], ["O", "4i", 0.2983, 0, 0.3696], ["O", "4i", 0.3251, 0, 0.0252], ["O", "4i", 0.3704, 0, 0.7107]], "relaxed_in": "r²SCAN", "starting_structure": "a calculated one from the Materials Project"}, "ground_state": {"method": "r²SCAN", "program": "dft", "energy_above_hull_meV_per_atom": 28, "magnetic_order": "ferromagnetic"}, "notes_on_the_results": {"notes": ["In 10²¹ V/m², Vzz comes out as +4.49 (asymmetry 0.66) at Eu1, +7.58 (asymmetry 0.51) at Eu2 and +20.9 (asymmetry 0.51) at Eu3. That isn't given as a value, since the f shell isn't half full, and this calculation can't be relied on for which of its orbitals are filled.", "By Löwdin's projections, O1's p orbital along the axis of Vzz holds 1.61 electrons, and the two across it 1.66 each on average; O3's p orbital along the axis of Vzz holds 1.60 electrons, and the two across it 1.65 each on average; O5's p orbital along the axis of Vzz holds 1.66 electrons, and the two across it 1.62 each on average. These counts move charge from anions to cations, so they compare only between sites with like neighbours, and to about 0.03 electron. In our tests an imbalance of under 0.2 electron followed the gradient poorly.", "Where the asymmetry is near 1, Vzz's sign and axis say little.", "The remaining notes are on the crystal's structure and ground state.", "The crystal lies 28 meV per atom above another structure of this formula, a measured one (COD 2300536) in space group Ia-3.", "Its Eu has a moment of about 6 μB, which marks it as trivalent, or nearly so. The real trivalent ion has no moment in its ground state, since its orbital moment, which is left out here, cancels its spin. r²SCAN also puts its one empty majority-spin 4f level at or just above the Fermi level, which closes any real gap or makes it far too narrow."]}, "run_times": {"this_property": ["r²SCAN single point with electric field gradients, 2 runs (15 atoms, spin-polarised): 3.1 min (432 k-points) and 6.4 min (960 k-points) on 16 vCPUs (AMD EPYC).", "r²SCAN single point (15 atoms, 432 k-points, spin-polarised): 3.6 min on 16 vCPUs (AMD EPYC).", "Together these used 3.5 vCPU-hours."]}}